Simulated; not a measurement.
{"subject": "Diffusion of one Co adatom on Cu(111) with Ti in a quarter of its top layer", "series": ["Adatoms on Cu(111) with Ti in a quarter of its top layer, in which the adatom changes", "Co adatoms on Cu(111), with a solute in a quarter of its top layer, in which the solute changes"], "substrate": "The cell has Cu₆₀Ti₄ and one adatom, in 10.07 × 10.07 Å at 60°, and is 21.7 Å high. It was cut from the fcc crystal (a = 3.561 Å in r²SCAN+rVV10), with close-packed rows along x, and its lowest 32 atoms are held. The added element's arrangement is a chosen model, p(2×2), and wasn't compared with others, such as mixed, clustered or misfitted ones. The clean slab was relaxed in each semilocal method, also from one random shake, which found nothing lower by over 0.02 eV. No other reconstruction was tried, whatever the real face does.", "method": {"r²SCAN+rVV10": "Plane-wave PAW in the DFT code, with a cutoff of 510 eV (the middle of a smooth one), 3 × 3 k-points centred on Γ, Gaussian smearing of 0.15 eV extrapolated to zero, and a dipole correction. Spin is collinear, with a free moment. Each site and saddle is converged to 0.03 eV/Å on DFT's own forces, and each saddle's DFT curvature along its path is negative or nearly zero, unless a doubt says otherwise. Forces had an SCF tolerance of 1e-6 eV an atom, which is looser than the default. Each energy had the default, and the program's search for lower electronic states.", "PBEsol": "Converged in the same way at its own lattice constant (+0.1%), with a cutoff of 420 eV. r²SCAN+rVV10's points didn't give its barriers, so it had a search of its own, from those paths.", "RPBE": "Converged in the same way at its own lattice constant (+3.2%), with a cutoff of 420 eV. r²SCAN+rVV10's points didn't give its barriers, so it had a search of its own, from those paths.", "search": "The learned potential PET-OMat-S v1.0.0, corrected to this case's 53 r²SCAN+rVV10 points, proposed the structures. From 10 unlike places it found 4 sites and traced 4 paths between sites, and 3 exchanges with one surface atom, of which DFT followed the lowest if it came within about 0.6 eV of the hops. Every energy here is DFT's, but which sites a saddle joins, and the stability of each point in other directions, rest on that corrected potential.", "left_out": "The energies have no zero-point or thermal part, and no spin–orbit coupling. The cell is neutral, and the surface has no defects but those named."}, "known_errors": ["No measurement on a strained, capped, alloyed or partly covered metal was compared. Against 87 measured barriers on flat faces, mostly of metals, r²SCAN+rVV10's median error is 26% (0.08 eV), more often too high than too low, which misses our mark of 20%. Between cases that share an adatom or a substrate and differ by over 0.1 eV, it has the right order in 169 of 186 pairs, with a mean error of 47% of the mean difference. The measurements have errors too, and those of different laboratories sometimes differ severalfold. On the 67 that all three have, the median errors are 25% in r²SCAN+rVV10, 26% in PBEsol and 19% in RPBE.", "Against 26 measured adsorption energies of metal atoms, nearly all on metals, r²SCAN+rVV10's median error is 26% (0.53 eV; always guessing the measured median gives 15%), and it binds too strongly in 21. That misses our mark of 10%.", "A harder search from other starts, begun on another potential, was made for 24 random cases of this sort. It changed none of 31 barriers by over 0.03 eV, and 2 more had a value in only one of the searches. Rearranged structures are only met by chance, and it met one over 0.1 eV below the usual search's lowest in 1 of those cases. In one its lowest site was 1.6 eV (20%) higher.", "In 15 random cases on flat metals, two more layers with a finer k-mesh and more vacuum changed barriers by a mean of 0.01 eV (2% of their mean size) and at most 0.03 eV, and adsorption energies by a mean of 0.04 eV (1% or less of their mean size) and at most 0.14 eV. In 1 case the larger cell gave no barrier. In one more the two cells' lowest sites were unlike structures, 2.8 eV apart.", "In 11 random cases on flat metals, a wider cell changed barriers by a mean of 0.01 eV (3% of their mean size) and at most 0.07 eV, and adsorption energies by a mean of 0.04 eV (1% of their mean size) and at most 0.11 eV. In one more the two cells' lowest sites were unlike structures, 1.1 eV apart."], "meanings": "An adsorption energy is from the clean slab and the free atom, and is negative where the atom binds. A barrier for hopping is the highest saddle on the lowest route that was found from the adatom's lowest site to a copy of it, less that site's energy. A structure counts as rearranged, and not as a site, if an atom of the slab has left its place, or if the adatom lies over 2 Å below where it would touch the slab from above (by covalent radii). In an exchange the adatom takes a surface atom's place, and that atom becomes the adatom. Its barrier also counts from the lowest site.", "doubts": ["Some of these results are doubtful; see the notes after them."], "energies_eV": {"barrier for hopping, in the easiest direction": {"r²SCAN+rVV10": 0.187, "PBEsol": 0.577, "RPBE": 0.431}, "barrier for exchange with a surface atom": {"r²SCAN+rVV10": 0.656, "PBEsol": 0.878, "RPBE": 0.67}, "adsorption energy": {"r²SCAN+rVV10": -3.373, "PBEsol": -4.243, "RPBE": -3.041}, "energy after an exchange, from the adatom's lowest site": {"r²SCAN+rVV10": -0.907}, "adsorption energy in the rearranged structure": {"r²SCAN+rVV10": -4.195}}, "agreement_between_methods": ["The barrier for hopping spans 0.390 eV among these 3 methods, or 98% of their mean size.", "The adsorption energy spans 1.202 eV among these 3 methods, or 34% of their mean size.", "Of the easiest hop and exchange, the easiest hop is lower in r²SCAN+rVV10, PBEsol and RPBE.", "They agree on the sign of each energy that more than one of them gives."], "rates_per_second": {"about": "At 25, 100, 250 and 400 °C, for crossing one copy of that saddle from the site that its barrier counts from, by transition-state theory with no tunnelling or recrossing. Every method takes r²SCAN+rVV10's prefactors, which treat the adatom alone, on a held slab, as a quantum harmonic oscillator. The prefactors haven't been checked against measurements, and an error of 0.1 eV in a barrier changes a rate 49-fold at 25 °C and 5.6-fold at 400 °C.", "hopping, in the easiest direction": {"prefactor": "2.2e12, 2.2e12, 2.2e12, 2.2e12 (from vibrations of 2.7, 3.5 and 5.8 THz at the site, and 4.1 and 6.0 THz across the saddle)", "r²SCAN+rVV10": "1.5e9, 6.5e9, 3.4e10, 8.7e10", "PBEsol": "3.9e2, 3.5e4, 6.0e6, 1.0e8", "RPBE": "1.1e5, 3.3e6, 1.5e8, 1.3e9", "fastest_over_slowest": "3.9e6, 1.9e5, 5.7e3, 8.3e2"}, "exchange with a surface atom": {"prefactor": "2.2e12, 2.2e12, 2.2e12, 2.2e12 (assumed to be that for hopping in the easiest direction, so these rates may be tenfold off or more)", "r²SCAN+rVV10": "1.8e1, 3.0e3, 1.0e6, 2.7e7", "PBEsol": "3.1e-3, 3.0e0, 7.6e3, 5.8e5", "RPBE": "1.0e1, 2.0e3, 7.7e5, 2.1e7", "fastest_over_slowest": "5.7e3, 1.0e3, 1.4e2, 46"}}, "routes_in_r²SCAN+rVV10": {"barrier for hopping, in the easiest direction": "Routes of this height span the whole plane. On the corrected potential one of them has 4 moves, of 1.0, 1.9, 1.9 and 0.7 Å, and advances by (-2.5, 4.4) Å.", "barrier for exchange with a surface atom": "On the corrected potential the Cu atom that is pushed out ends 3.0 Å from where the adatom was."}, "sites_and_saddles_in_r²SCAN+rVV10": {"lowest site": {"place": "0.2 Å from an fcc hollow (above no atom of the second layer)", "nearest_neighbours_A": "2 Cu at 2.35, 1 Cu at 2.43, 1 Ti at 2.98", "height_over_the_clean_slab's_outermost_atom_A": 1.49, "most_displaced_atom_of_the_slab": "Ti, by 0.13 Å", "adatom's_Bader_charge_e": -0.02, "adatom's_Hirshfeld_moment_muB": 2.1, "cell's_moment_muB": 2.21, "change_in_the_work_function_eV": -0.3, "atoms_around_the_adatom_A": "Co 0.00 0.00 0.00; Cu 0.20 1.46 -1.83; Cu -1.17 -0.91 -1.83; Cu 1.46 -0.84 -1.75; Ti -2.29 1.32 -1.38; Ti 2.69 1.35 -1.45; Ti 0.17 -3.01 -1.45; Cu -1.09 0.63 -3.78; Cu 1.45 0.63 -3.79; Cu 0.18 -1.57 -3.79; Cu -1.09 3.55 -1.76; Cu -3.62 -0.83 -1.76"}, "saddle of the hop": {"energy_over_the_lowest_site_eV": 0.187, "place": "a bridge", "nearest_neighbours_A": "1 Ti at 2.14, 1 Cu at 2.26", "height_over_the_clean_slab's_outermost_atom_A": 1.54, "most_displaced_atom_of_the_slab": "Cu, by 0.16 Å", "adatom's_Bader_charge_e": -0.11, "adatom's_Hirshfeld_moment_muB": 1.68, "cell's_moment_muB": 1.16, "change_in_the_work_function_eV": -0.28, "adatom's_rough_share_of_the_motion_along_the_path": 0.96, "atoms_around_the_adatom_A": "Co 0.00 0.00 0.00; Ti -0.74 -1.30 -1.53; Cu 0.59 1.01 -1.94; Cu -1.94 0.93 -1.68; Cu 1.79 -1.22 -1.69; Cu 3.08 0.94 -1.80; Cu -0.72 3.15 -1.80; Cu -0.73 0.20 -3.85; Ti 1.80 3.13 -1.55; Cu -3.25 -1.25 -1.81; Cu 0.55 -3.45 -1.81"}, "saddle of the exchange": {"energy_over_the_lowest_site_eV": 0.656, "nearest_neighbours_A": "1 Cu at 2.29, 1 Cu at 2.33, 1 Cu at 2.41, 1 Ti at 2.97", "height_over_the_clean_slab's_outermost_atom_A": 1.48, "most_displaced_atom_of_the_slab": "Cu, by 1.21 Å, with its neighbours 1 Co at 2.29, 1 Cu at 2.33, 1 Cu at 2.35, 2 Ti at 2.57 Å", "adatom's_Bader_charge_e": -0.01, "adatom's_Hirshfeld_moment_muB": 2.0, "cell's_moment_muB": 0.41, "change_in_the_work_function_eV": -0.11, "adatom's_rough_share_of_the_motion_along_the_path": 0.06, "atoms_around_the_adatom_A": "Co 0.00 0.00 0.00; Cu -1.98 -0.89 -0.74; Cu 1.26 -0.60 -1.86; Cu -0.10 1.63 -1.77; Ti -0.19 -2.59 -1.45; Ti 2.41 1.60 -1.46; Ti -2.59 1.49 -1.49; Cu -0.13 -1.29 -3.77; Cu 1.16 0.89 -3.78; Cu 2.38 -2.79 -1.74; Cu 3.65 -0.60 -1.75; Cu -1.37 0.86 -3.76"}, "end of the exchange": {"energy_over_the_lowest_site_eV": -0.907, "nearest_neighbours_A": "1 Cu at 2.32, 2 Ti at 2.39, 2 Cu at 2.48, 2 Cu at 2.49, 1 Cu at 2.55", "height_over_the_clean_slab's_outermost_atom_A": -0.27, "most_displaced_atom_of_the_slab": "Cu, by 2.26 Å, with its neighbours 1 Co at 2.32, 2 Cu at 2.37, 2 Ti at 3.12 Å", "place": "in the place of the atom that it pushed out", "adatom's_Bader_charge_e": -0.32, "adatom's_Hirshfeld_moment_muB": 1.3, "cell's_moment_muB": 1.0, "change_in_the_work_function_eV": -0.22, "atoms_around_the_adatom_A": "Co 0.00 0.00 0.00; Cu -1.29 -0.75 1.77; Ti -1.24 2.02 0.32; Ti 1.12 -2.08 0.32; Cu -0.06 1.42 -2.03; Cu 1.20 -0.77 -2.03; Cu 2.49 0.00 0.02; Cu 1.24 2.16 0.02; Cu -1.32 -0.76 -2.05; Cu -2.65 -0.04 -0.03; Cu -1.36 -2.28 -0.03; Cu 2.47 1.43 -2.02; Cu -2.56 1.42 -2.03; Cu -0.05 -2.93 -2.03"}, "other site 1": {"energy_over_the_lowest_site_eV": 0.022, "place": "0.2 Å from an hcp hollow (above an atom of the second layer)", "nearest_neighbours_A": "2 Cu at 2.34, 1 Cu at 2.44, 1 Ti at 2.96", "height_over_the_clean_slab's_outermost_atom_A": 1.49, "most_displaced_atom_of_the_slab": "Cu, by 0.14 Å", "adatom's_Bader_charge_e": -0.01, "adatom's_Hirshfeld_moment_muB": 2.08, "cell's_moment_muB": 2.18, "change_in_the_work_function_eV": -0.28, "atoms_around_the_adatom_A": "Co 0.00 0.00 0.00; Cu -1.37 0.54 -1.82; Cu 1.37 0.54 -1.82; Cu 0.00 -1.71 -1.75; Ti 0.00 2.62 -1.37; Ti -2.52 -1.67 -1.46; Ti 2.52 -1.67 -1.46; Cu 0.00 -0.21 -3.80; Cu -2.53 2.71 -1.76; Cu 2.53 2.71 -1.76"}, "other site 2": {"energy_over_the_lowest_site_eV": 0.069, "place": "0.3 Å from an fcc hollow (above no atom of the second layer)", "nearest_neighbours_A": "1 Ti at 2.24, 2 Cu at 2.33", "height_over_the_clean_slab's_outermost_atom_A": 1.54, "most_displaced_atom_of_the_slab": "Ti, by 0.17 Å", "adatom's_Bader_charge_e": -0.1, "adatom's_Hirshfeld_moment_muB": 1.75, "cell's_moment_muB": 0.86, "change_in_the_work_function_eV": -0.28, "atoms_around_the_adatom_A": "Co 0.00 0.00 0.00; Ti -1.53 -0.88 -1.38; Cu 1.02 -0.97 -1.86; Cu -0.33 1.37 -1.85; Cu 2.20 1.27 -1.77; Cu -0.31 -3.09 -1.80; Cu -2.83 1.28 -1.80; Ti 3.49 -0.91 -1.54; Ti 0.96 3.48 -1.54; Cu 0.95 0.55 -3.86; Cu -0.32 -1.63 -3.83; Cu -1.57 0.53 -3.83"}, "rearranged structure": {"energy_over_the_lowest_site_eV": -0.821, "place": "beneath the surface", "nearest_neighbours_A": "1 Ti at 1.83", "height_over_the_clean_slab's_outermost_atom_A": -0.6, "most_displaced_atom_of_the_slab": "Ti, by 1.24 Å, with its neighbours 1 Co at 1.83 Å", "adatom's_Bader_charge_e": -0.35, "adatom's_Hirshfeld_moment_muB": 0.0, "change_in_the_work_function_eV": -0.41, "atoms_around_the_adatom_A": "Co 0.00 0.00 0.00; Ti -0.06 0.03 1.83; Cu 1.31 -0.76 -1.78; Cu -0.01 1.52 -1.78; Cu -1.32 -0.75 -1.78; Cu 2.47 -0.01 0.43; Cu 1.24 -2.14 0.43; Cu 1.22 2.15 0.43; Cu -1.25 -2.14 0.43; Cu -1.24 2.16 0.43; Cu -2.49 -0.01 0.43; Cu 2.50 1.45 -1.67; Cu 0.00 -2.89 -1.67; Cu -2.51 1.45 -1.67; Cu 1.25 0.73 -3.75; Cu 0.00 -1.45 -3.75; Cu -1.26 0.73 -3.75; Cu 3.79 -0.71 -1.67; Cu 2.51 -2.92 -1.67"}}, "in_the_other_searches": {"PBEsol": {"lowest site": {"place": "an fcc hollow (above no atom of the second layer)", "nearest_neighbours_A": "1 Ti at 1.91", "size_of_the_adatom's_moment_muB": 0.0}, "saddle of the easiest hop": {"place": "0.3 Å from an fcc hollow (above no atom of the second layer)", "nearest_neighbours_A": "1 Cu at 2.24, 2 Cu at 2.36, 2 Ti at 2.95", "size_of_the_adatom's_moment_muB": 1.7}}, "RPBE": {"lowest site": {"place": "an fcc hollow (above no atom of the second layer)", "nearest_neighbours_A": "1 Ti at 1.95", "size_of_the_adatom's_moment_muB": 0.0}, "saddle of the easiest hop": {"place": "0.2 Å from an fcc hollow (above no atom of the second layer)", "nearest_neighbours_A": "1 Cu at 2.35, 1 Cu at 2.43, 1 Cu at 2.44", "size_of_the_adatom's_moment_muB": 1.95}}}, "clean_surface": {"work_function_eV": {"r²SCAN+rVV10": 4.34, "PBEsol": 4.35, "RPBE": 4.15}, "top_layer's_d_band_centre_from_the_Fermi_level_eV": {"r²SCAN+rVV10": {"Cu": -3.17, "Ti": 0.29}}}, "free_atom": {"moment_muB": {"r²SCAN+rVV10": 3.0, "PBEsol": 3.0, "RPBE": 3.0}}, "notes_on_the_results": {"doubts": ["The search in RPBE ended with a site or path that DFT hadn't converged and that might change a barrier.", "In RPBE the routes are those of an earlier round of the search. The last round's corrected potential lost one of them, or put its site or top at a point that DFT hadn't converged, within 0.1 eV.", "The search met a structure in which the atom has gone beneath the surface, or displaced or reacted with its atoms, and which is 0.82 eV lower in r²SCAN+rVV10, 1.07 eV lower in PBEsol and 0.78 eV lower in RPBE. So any barriers are those of a metastable adatom, and the barrier to that structure, which wasn't calculated, may be lower.", "For the saddle of the exchange, the program warned in RPBE of cancelled moments.", "The methods give the adatom unlike spins at its lowest site, with 2.1 μB in r²SCAN+rVV10, 0.0 μB in PBEsol and 0.0 μB in RPBE."]}, "run_times": ["r²SCAN+rVV10 relaxation of a bulk metal in the DFT code (1 atoms): 8 s on 8 vCPUs (AMD EPYC).", "r²SCAN+rVV10 relaxation of a clean slab (64 atoms): 377 s on 16 vCPUs (AMD EPYC).", "search for sites and paths on the learned potential PET-OMat-S v1.0.0 (65 atoms): 192 s on 8 vCPUs (Intel Xeon).", "r²SCAN+rVV10 single points that steer the search in the DFT code, 12 runs (65 atoms): 283 to 1,376 s each on 16 vCPUs (AMD EPYC, AMD EPYC 9755, Intel Xeon, Intel Xeon 6975P-C).", "search for sites and paths on the learned potential PET-OMat-S v1.0.0, corrected to the DFT points so far, 23 runs (65 atoms): 231 to 505 s each on 8 vCPUs (AMD EPYC).", "r²SCAN+rVV10 points that settle a minimum, and its search for lower states, in the DFT code, 4 runs (65 atoms): 1,099 to 7,611 s each on 16 vCPUs (AMD EPYC, Intel Xeon).", "r²SCAN+rVV10 points that settle a saddle, and its search for lower states, in the DFT code, 3 runs (65 atoms): 1,653 to 2,888 s each on 16 vCPUs (AMD EPYC, Intel Xeon).", "r²SCAN+rVV10 single point of a clean slab, with the search for lower states, in the DFT code (64 atoms): 556 s on 16 vCPUs (AMD EPYC).", "r²SCAN+rVV10 states of a free atom in the DFT code (1 atoms): 152 s on 8 vCPUs (AMD EPYC).", "r²SCAN+rVV10 single points for the adatom's vibrations in the DFT code, 2 runs (65 atoms): 992 to 1,121 s each on 16 vCPUs (AMD EPYC).", "PBEsol relaxation of a bulk metal in the DFT code (1 atoms): 7 s on 8 vCPUs (AMD EPYC).", "PBEsol relaxation of a clean slab, 2 runs (64 atoms): 28 to 192 s each on 16 vCPUs (AMD EPYC).", "PBEsol single point of a clean slab, with the search for lower states, in the DFT code (64 atoms): 278 s on 16 vCPUs (AMD EPYC).", "PBEsol states of a free atom in the DFT code (1 atoms): 26 s on 8 vCPUs (AMD EPYC).", "PBEsol points that settle a minimum, and its search for lower states, in the DFT code, 5 runs (65 atoms): 537 to 2,066 s each on 16 vCPUs (AMD EPYC, Intel Xeon).", "PBEsol points that settle a saddle, and its search for lower states, in the DFT code, 5 runs (65 atoms): 390 to 898 s each on 16 vCPUs (AMD EPYC, Intel Xeon).", "PBEsol single points that steer the search in the DFT code, 5 runs (65 atoms): 121 to 391 s each on 16 vCPUs (AMD EPYC, Intel Xeon).", "RPBE relaxation of a bulk metal in the DFT code (1 atoms): 6 s on 8 vCPUs (AMD EPYC).", "RPBE relaxation of a clean slab, 2 runs (64 atoms): 33 to 347 s each on 16 vCPUs (AMD EPYC).", "RPBE single point of a clean slab, with the search for lower states, in the DFT code (64 atoms): 312 s on 16 vCPUs (AMD EPYC).", "RPBE states of a free atom in the DFT code (1 atoms): 30 s on 8 vCPUs (AMD EPYC).", "RPBE points that settle a minimum, and its search for lower states, in the DFT code, 5 runs (65 atoms): 414 to 2,151 s each on 16 vCPUs (AMD EPYC, Intel Xeon).", "RPBE points that settle a saddle, and its search for lower states, in the DFT code, 7 runs (65 atoms): 462 to 2,436 s each on 16 vCPUs (AMD EPYC, Intel Xeon).", "RPBE single points that steer the search in the DFT code, 5 runs (65 atoms): 90 to 273 s each on 16 vCPUs (AMD EPYC).", "RPBE points that settle a minimum, and its search for lower states, in the DFT code (65 atoms): 48 s on one H100.", "r²SCAN+rVV10 points that settle a minimum, and its search for lower states, in the DFT code, 2 runs (65 atoms): 73 to 113 s each on one H100."]}